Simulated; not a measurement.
{"formula": "SnP15", "space_group": "P-1", "property": "relaxed structure and formation energy", "method": {"name": "r²SCAN+rVV10", "program": "dft", "known_error": "On layered crystals in our tests, it missed measured formation enthalpies by 0.08 eV per atom and volumes by 1.9% on average. Its competing phases and elements may have used any of our builds. Put on one zero, their energies agreed within 0.13 meV per atom in nine of ten, but about one magnetic run in fifty ended in another state."}, "notes": ["A learned potential took the relaxation's first steps, and DFT finished it. No distortion of lower symmetry was looked for, except any that an order of spins or orbitals brings, so the crystal may be unstable against one.", "The values with spin–orbit coupling rest on a further run, with no atom moved. All the others leave it out.", "The hull is built from a list of measured and predicted phases of these elements, in the same method. Most of those were relaxed by a learned potential and then loosely by DFT, which in a few left the potential's cell as it was.", "The states at the Fermi level are averaged over about 0.1 eV.", "A label such as P1 counts that element's sites, in the structure's order.", "The formation energy is relative to grey Sn and black P (measured enthalpies usually start from red P or else from white P, which lies higher)."], "caution": "Some of these results are doubtful; see the notes after them.", "values": {"formation_energy_eV_per_atom": 0.046, "energy_above_hull_meV_per_atom": 58, "cohesive_energy_eV_per_atom": 3.5, "band_gap_eV": 0.0, "states_at_fermi_level_per_eV_per_atom": 0.12, "unenhanced_sommerfeld_coefficient_mJ_per_K2_per_mol_of_atoms": 0.29, "density_g_per_cm3": 2.84, "volume_Å3_per_atom": 21.35, "magnetic_order": "none", "formation_energy_with_spin_orbit_eV_per_atom": 0.047, "band_gap_with_spin_orbit_eV": 0.0, "states_at_fermi_level_with_spin_orbit_per_eV_per_atom": 0.12, "dimensions_of_bonding": 2, "is_polar": false, "nearest_neighbours_Å": {"P–P": 2.18, "Sn–P": 2.77}, "neighbours": {"Sn": "6 P at 2.77 to 3.14 Å [3 more P at 3.69 to 3.80 Å]", "P1, P5, P6, P8, P14 and P15": "3 P at 2.19 to 2.30 Å", "P2, P7, P12 and P13": "3 P at 2.18 to 2.25 Å", "P3, P4, P9 and P10": "3 P at 2.21 to 2.29 Å and 1 Sn at 2.97 to 3.14 Å", "P11": "2 P at 2.18 and 2.24 Å (99° apart) and 2 Sn at 2.77 and 2.84 Å"}, "shortest_distances_of_other_pairs_Å": {"Sn–Sn": 4.0}, "lowest_mixture_of_other_formulas": [{"formula": "P", "share_of_atoms": 0.812}, {"formula": "SnP2", "space_group": "Pa-3", "share_of_atoms": 0.188, "formation_energy_eV_per_atom": -0.064, "structure_is_by_analogy": true}], "energy_above_that_mixture_meV_per_atom": 58}, "structure": {"cell": {"a": 6.788, "b": 10.26, "c": 11.355, "alpha": 96.81, "beta": 102.69, "gamma": 114.33}, "sites": [["Sn", "2i", 0.2819, 0.2972, 0.0006], ["P", "2i", 0.0655, 0.4725, 0.7603], ["P", "2i", 0.1536, 0.2921, 0.3634], ["P", "2i", 0.1201, 0.6324, 0.1097], ["P", "2i", 0.0158, 0.7992, 0.8384], ["P", "2i", 0.206, 0.5207, 0.3915], ["P", "2i", 0.1447, 0.8003, 0.5688], ["P", "2i", 0.1518, 0.0135, 0.6399], ["P", "2i", 0.2544, 0.8443, 0.2508], ["P", "2i", 0.2713, 0.7047, 0.8626], ["P", "2i", 0.258, 0.0272, 0.841], ["P", "2i", 0.4119, 0.5775, 0.1361], ["P", "2i", 0.4264, -0.0003, 0.1475], ["P", "2i", 0.5219, 0.6241, 0.3379], ["P", "2i", 0.4254, 0.7886, 0.716], ["P", "2i", 0.5372, 0.8436, 0.3988]], "relaxed_in": "r²SCAN+rVV10", "before_relaxation": {"source": "a guess, made by putting other elements into another crystal's structure, and relaxing or resizing it with learned potentials", "space_group": "P-1", "cell": {"a": 7.555, "b": 9.676, "c": 12.227, "alpha": 91.3, "beta": 106.86, "gamma": 112.56}, "sites": [["Sn", "2i", 0.1711, 0.2851, 0.0456], ["P", "2i", 0.0756, 0.4476, 0.7399], ["P", "2i", 0.0821, 0.2647, 0.3578], ["P", "2i", 0.0909, 0.6546, 0.1388], ["P", "2i", 0.091, 0.7961, 0.83], ["P", "2i", 0.1662, 0.5076, 0.3932], ["P", "2i", 0.1846, 0.8247, 0.5842], ["P", "2i", 0.2203, 0.0521, 0.6498], ["P", "2i", 0.2614, 0.8749, 0.2544], ["P", "2i", 0.2837, 0.6675, 0.8464], ["P", "2i", 0.3076, 0.0446, 0.8408], ["P", "2i", 0.3237, 0.5721, 0.1425], ["P", "2i", 0.4244, 0.0102, 0.1458], ["P", "2i", 0.4313, 0.5876, 0.3312], ["P", "2i", 0.4325, 0.7825, 0.724], ["P", "2i", 0.4988, 0.8261, 0.3889]]}}, "notes_on_the_results": {"notes": ["The crystal's relaxation moved far from the starting structure.", "Through its 6 P, Sn shares an edge with 1 Sn.", "The strongest bonds, judged by their lengths, form layers, and the shortest contact between those is P–P at 3.30 Å.", "No moments survive from a start with parallel spins.", "Its Fermi level lies about 0.7 eV above a gap of about 0.4 eV, with 2 electrons between them for every 32 atoms."]}, "run_times": {"relaxation_and_ground_state": ["The learned potential PET-MAD, first guess at the structure, which DFT may not use (32 atoms): 15 s on 4 vCPUs (AMD EPYC).", "r²SCAN+rVV10 single point, 3 runs (32 atoms): from 12 s (12 k-points, spin-polarised) to 27 s (60 k-points, spin-polarised, light settings) on 16 vCPUs (AMD EPYC), summing to 53 s.", "r²SCAN+rVV10 relaxation, 3 runs (32 atoms): from 41 s (140 k-points, 2 steps) to 2.4 min (60 k-points, 24 steps) on 16 vCPUs (AMD EPYC), summing to 4.0 min.", "r²SCAN+rVV10 single point with band energies (32 atoms, 72 k-points, bands at 217 k-points): 45 s on 16 vCPUs (AMD EPYC).", "r²SCAN+rVV10 single point with density of states (32 atoms, 30 k-points, 240-point k-mesh for the density of states): 40 s on 16 vCPUs (AMD EPYC).", "r²SCAN+rVV10+SOC single point with density of states (32 atoms, 30 k-points, 240-point k-mesh for the density of states): 2.1 min on 16 vCPUs (AMD EPYC).", "Together these used 2.3 vCPU-hours."]}}